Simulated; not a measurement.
{"formula": "BaCuO2", "space_group": "P6_3/mmc", "property": "magnetic ground state among collinear orders", "method": {"name": "r²SCAN", "program": "dft", "known_error": "On insulators without a U in our tests, it told rightly whether a magnet has a net moment or is an antiferromagnet in 124 of 135, missed measured ordered moments by 0.4 μB on average, and gave an order to 9 of 22 that really have none. Its competing phases and elements may have used any of our builds. Put on one zero, their energies agreed within 0.13 meV per atom in nine of ten, but about one magnetic run in fifty ended in another state."}, "notes": ["The moments are spins alone, and a site's is that within a sphere whose radius is about 0.4 of its atom's shortest bond."], "caution": "Some of these results are doubtful; see the notes after them.", "structure": {"cell": {"a": 4.162, "c": 11.699}, "sites": [["Ba", "2a", 0, 0, 0], ["Cu", "2c", "1/3", "2/3", 0.25], ["O", "4f", "1/3", "2/3", 0.103]], "relaxed_in": "r²SCAN", "starting_structure": "a calculated one from the Alexandria database"}, "values": {"magnetic_order": "ferromagnetic", "kind_of_order_is_decided_in_this_method": false, "net_moment_μB_per_formula_unit": 1.0, "magnetisation_T": 0.13, "site_moments_μB": {"Cu": 0.45, "O": 0.24}, "list_of_orders_from_another_structure_or_filling": [{"order": "spins opposed in 2/3 of the Cu–Cu pairs at 4.16 Å, 2/3 at 6.31 Å and 1/3 at 7.20 Å", "energy_meV_per_magnetic_atom": -28}, {"order": "spins opposed in 2/3 of the Cu–Cu pairs at 4.16 Å, 1/3 at 6.31 Å and 1/3 at 7.20 Å", "energy_meV_per_magnetic_atom": -21}, {"order": "spins opposed in 2/3 of the Cu–Cu pairs at 4.16 Å, 2/3 at 6.31 Å and 2/3 at 7.20 Å", "energy_meV_per_magnetic_atom": -10.1}, {"order": "spins opposed in 2/3 of the Cu–Cu pairs at 4.16 Å, half at 6.31 Å and 2/3 at 7.20 Å", "energy_meV_per_magnetic_atom": -8.7}, {"order": "parallel spins", "energy_meV_per_magnetic_atom": 0}]}, "ground_state": {"method": "r²SCAN", "program": "dft", "energy_above_hull_meV_per_atom": 179}, "notes_on_the_results": {"notes": ["By their coarse meshes of k-points, the list's energies can be several meV off.", "The crystal lies 179 meV per atom above another structure of this formula, one from the Materials Project in space group Cmcm.", "The magnetic order is undecided, since the lowest states are too close to rank with confidence. One of them has opposed spins and no net moment, and the values are for another.", "This is the lowest state found from 13 collinear starts. The list's distances and energies, per Cu, are from rougher runs with fewer k-points, on the structure to which parallel spins first relaxed. With the two compared states relaxed and with the full k-points, the best other state lies 2.5 meV per Cu higher. The list leaves out further states, from −6.9 up.", "Parallel spins gain 34 meV per Cu on leaving the crystal's symmetry, under which the electrons share a degenerate level's orbitals equally. That comes from filling some of those orbitals rather than others, together with the distortion, and mostly from the filling if the atoms hardly move.", "A distortion to a lower symmetry shifts atoms by up to 0.03 Å, which is averaged out in the structure that is given.", "The list is from before parallel spins gained 34 meV per Cu, so its differences hold much of that gain, and aren't couplings of the spins.", "Without a U, the gap in r²SCAN of a compound with moments on an open d shell can be several times too narrow.", "The bands are those of the cell of 32 atoms that gives the energy. It is made of copies or near copies of a smaller one, of 8 atoms, but a fresh run in that ended 5.4 meV per atom higher, with no gap on its own k-mesh. Such a difference can come from another state of the electrons, from a slight distortion that is lost, or from the k-mesh.", "A further start on the same structure and k-points, with the DFT code's light search for a lower state, ended at the same energy, as far as two builds can be compared. That search tries few states, and is no full test of this one's stability, so there may be a lower one, with other bands."]}}